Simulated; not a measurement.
{"formula": "Cs2Cd3F8", "space_group": "C2/m", "property": "refractive index and optical absorption", "method": {"name": "r²SCAN by independent particles, moved to HSE06's gap, without excitons, local fields, phonons or spin–orbit coupling", "program": "dft", "known_error": "In our tests on 54 crystals with direct gaps over 1.2 eV, it missed the refractive index measured below the gap by 3% on average, while Abbe numbers were about a quarter too high, and absorption near the edge was often only half the measured."}, "notes": ["The onsets rest on HSE06's gap, which is too narrow in such halides, and leave out excitons, which lower a real edge and so take back part of that error. In our tests on five, that gap lay from 1.5 eV under the measured edge of absorption to 0.3 above it.", "The remaining notes are on the crystal's structure and ground state.", "The gap of a halide in r²SCAN is typically 25 to 35% too narrow, by our tests."], "structure": {"cell": {"a": 13.831, "b": 7.005, "c": 5.966, "beta": 109.36}, "sites": [["Cs", "4i", 0.2781, 0, 0.8272], ["Cd", "2a", 0, 0, 0], ["Cd", "4h", 0, 0.2566, 0.5], ["F", "4i", 0.0851, 0, 0.4014], ["F", "4i", 0.3987, 0, 0.5113], ["F", "8j", 0.0898, 0.2134, 0.8791]], "relaxed_in": "r²SCAN", "starting_structure": "a calculated one from the Alexandria database"}, "values": {"refractive_index_at_long_wavelengths": 1.47, "electronic_permittivity": 2.17, "refractive_index_at_589_nm": 1.48, "refractive_index_at_589_nm_by_polarisation": {"at 8° from a": 1.48, "nearly perpendicular to the ab plane": 1.48, "along b": 1.49}, "birefringence_at_long_wavelengths": 0.012, "birefringence_at_589_nm": 0.013, "abbe_number": 69, "onset_of_direct_absorption_at_1_per_μm_eV": 6.58, "onset_above_band_gap_eV": 0.76, "onset_of_direct_absorption_at_10_per_μm_eV": 7.25, "direct_absorption_at_589_nm_per_μm": 0, "efficiency_of_an_ideal_solar_cell_0.5_μm_thick_by_direct_absorption_percent": 0.0}, "ground_state": {"method": "r²SCAN", "program": "dft", "energy_above_hull_meV_per_atom": 65, "magnetic_order": "none"}, "notes_on_the_results": {"notes": ["Every transition is moved up by 1.34 eV, which makes the least direct gap 5.98 eV, as in HSE06. The band gap in HSE06 is 5.81 eV, and without phonons nothing is absorbed between the two.", "The transition across r²SCAN's least direct gap, at Γ, is forbidden or nearly so: its Kane energy 2|p|²/m is under 0.01 eV. The first transition at that point whose mean Kane energy is 1 eV or more lies 0.85 eV higher.", "Direct absorption that is under 1 per μm, but can still matter in a thick piece, begins at the least direct gap of 5.98 eV.", "Some polarisation reaches 1 per μm at 6.46 eV, and at 6.68 eV all of them do, a spread of 0.22 eV. The first polarisation lies along a and the last at 34° from c, 74° apart.", "Up to 13 eV, the mean ε₂, smoothed by 0.1 eV, has peaks of 1.0 at 8.6 eV and 1.2 at 11.8 eV."]}, "run_times": {"this_property": ["HSE06 single point with band energies (13 atoms, 30 k-points, bands at 4 k-points): 19 s on 16 vCPUs (Intel Xeon).", "r²SCAN single point with independent-particle optics (13 atoms, 60 k-points, 120 bands, k·p interpolation between the k-points): 74 s on 4 vCPUs (Intel Xeon).", "r²SCAN single point with independent-particle optics (13 atoms, 60 k-points, 1 k-point for the optics, 31 empty bands): 23 s on 4 vCPUs (Intel Xeon).", "Together these used 12 vCPU-minutes."]}}